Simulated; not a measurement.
{"property": "core-level binding energies and their shifts (XPS)", "surface": "bare β-Ga₂O₃(010)", "species": "SiMe3(NMe2) ((dimethylamino)trimethylsilane), adsorbed whole. Its N is bonded to 1 Ga of the surface.", "structure_from": "r²SCAN+rVV10 in our DFT code relaxed it, after a search with a learned potential. It's the lowest structure found in which the adsorbate stays whole, and its reactions, which may lead lower, weren't searched for. In that functional it lies at -2.08 eV from the clean slab and the free adsorbate.", "series": ["Core levels after adsorption of trimethylsilyl compounds, Me3SiX, on bare β-Ga₂O₃(010), changing the group X", "Core levels after adsorption of SiMe3(NMe2) on bare oxides, changing the oxide", "Core levels after adsorption of SiMe3(NMe2) on β-Ga₂O₃(010), changing how the surface is ended"], "slab": "The slab was cut from the bulk crystal, with 6 planes, of which the lowest 2 are held. Its back is bare and relaxed. Here its cell has 48 Ga, 72 O, Si, 5 C, 15 H and N in all, on 1.37 nm², which makes 0.73 of the added species per nm². The clean face is metastable, as a rearranged form of a slab of 120 atoms lies about 1.2 eV lower in r²SCAN+rVV10.", "definition": "A binding energy is the energy that takes one electron out of that atom's core shell, with the other electrons relaxed and the nuclei held, as in the main line of an X-ray photoelectron spectrum (XPS). It counts from the clean face's vacuum level, with the substrate's own lines held where they are on the clean face, as spectra are aligned in practice. A measured spectrum counts from the sample's Fermi level, and so lies several eV lower, so it's the distances between the lines here, the substrate's included, that compare with one. A shift is this line less the other, so that a positive one is a higher binding energy. Its initial-state part is the change in the depth of the shell's Kohn–Sham level without a hole, and its final-state part is the rest, which is negative where the hole is better screened. Satellites, multiplets and vibrations are left out.", "method": "Plane-wave PAW DFT in VASP 6.6.1, in r²SCAN, HSE06 and PBEsol, all on that one structure, with a cutoff of 450 eV, real-space projectors, Gaussian smearing of 0.05 eV, the Γ point, and the Coulomb kernel cut off across the vacuum. The PAW files are Ga_d, O, Si_GW, C, H and N_GW. Each energy is the difference of two self-consistent total energies, with and without the hole (ΔSCF). The hole is spherical and has no spin, and the rest of the core is frozen. The runs have no spin. The electron leaves the slab. Our own classical correction turns the thin slab, with a hole in every cell, into a thick solid with one hole. It treats the hole as a charge in a layered dielectric (after Komsa and Pasquarello, Phys. Rev. Lett. 110, 095505, 2013), whose permittivity is the slab's own answer to a field in r²SCAN. With a hole the bands' fillings are held, with few or no empty bands, so VASP's warnings of too few bands and of their order are expected. The energy is minimised until a step gains under 3 meV, or for at most 16 steps (twice, if those still gain over 30), in PBEsol from the ground state's orbitals, and then in each other functional from the last one's. That aims at the state which grows out of the ground state, though where the hole pulls an empty level down, electrons can drift into it. Charges are Bader's, from critic2, and count the hole's own. They're only a rough guide to a shift, since a hole makes its atom's basin swell, and the border between two atoms of one element moves easily. So a species' gain of Bader electrons overstates what the hole draws from the slab, most of all where its atom is bonded to the surface. A bond here is a distance within about 0.4 Å of the sum of two covalent radii.", "scale": "The calculation gives only differences, so each functional is made to match one measured line of each element, which no shift depends on: Si 2p3/2 at 107.1 eV in SiH4 gas (our estimate from the 107.3 eV that Ozaki et al., 2016 give for Si 2p, which we take for the doublet's centre); N 1s at 405.52 eV in NH3 gas (as given by Jana and Herbert, 2023); C 1s at 290.84 eV in CH4 gas (as given by Wang and Chong, 2025); Ga 2p3/2 at 1116.4 eV from the Fermi level in gallium (as given by the X-Ray Data Booklet), with HSE06 made to match r²SCAN on GaMe3 gas instead; O 1s at 539.9 eV in H2O gas (as given by Ozaki et al., 2016). ", "known_errors": "Our lab check was on OH, water and small molecules on oxides, half of them on TiO₂. r²SCAN missed 14 measured shifts between two lines of one element in one sample by 0.30 eV on average, or 11% of their mean size (HSE06 by 0.31 eV and PBEsol by 0.29 eV), and by 1.1 at most, and had the right sign in 14 of the 14 of 0.2 eV or more. It missed 4 distances between lines of unlike elements by 0.34 eV on average, or 0.16% (HSE06 by 0.26 eV and PBEsol by 0.53 eV), and by 0.5 at most. That met our own marks. It had no case like this one, with such a species on this sort of substrate, so these values' errors may be larger. The scale of Ga is set in a metallic crystal, and carries over to other materials less well. On such scales r²SCAN's binding energies of gases were off from measurements by -0.1 to +0.1 eV for Sn, -1.2 to -0.3 eV for Ti, -1.1 to -0.3 eV for Cr, +0.3 to +0.4 eV for Fe and +0.2 to +0.9 eV for Co (at most 0.3%), and no other element was tested. A distance between such a line and another element's has that error too, and shifts between like compounds should be surer. On the molecules by which we chose the PAW files, r²SCAN's shifts differed on average from those of all-electron PySCF, whose whole core relaxes, by 0.18 eV for Si (7%; 6 molecules; 0.11 eV in the final-state part alone), 0.04 eV for N (1%; 8 molecules; 0.02 eV in the final-state part alone), 0.05 eV for C (1%; 10 molecules; 0.03 eV in the final-state part alone), 0.04 eV for Ga (2%; 4 molecules; 0.29 eV in the final-state part alone) and 0.03 eV for O (2%; 8 molecules; 0.05 eV in the final-state part alone). In tests on a few insulators and semiconductors, a line moved by 0.03 eV on average and 0.16 at most with the holes twice as far apart, at the same coverage (21 holes, in PBEsol); by 0.03 eV on average and 0.10 at most with a thicker slab (9 holes, in PBEsol); by 0.01 eV on average and 0.08 at most with a finer k-mesh (15 holes, in PBEsol); by 0.03 eV on average and 0.13 at most with a cutoff of 600 eV and exact projectors (9 holes, in r²SCAN). Between our thin slabs of one compound, the distance of the substrate's own lines from each other varies by up to about 0.4 eV (0.7 in SrTiO₃). No shift of a surface species from a free molecule was checked against measurements, and such a one also has the error of the face's vacuum level. The lines are for this coverage, and include the field of the species in the other cells. In three PBEsol tests outside metals, a quarter of the coverage moved a line by 0.14 to 0.37 eV, or 14 to 27% of the species' change to the vacuum level. A line also depends on its structure: bonds 0.02 Å shorter moved one molecule's Hf 4f by 0.22 eV.", "substrate": {"about": "Its own lines are of a hole on one atom near the clean slab's middle, which is only 4 Å under its outermost atoms, moved by their initial-state shifts to the mean of that element's atoms there.", "binding_energy_eV": {"Ga 2p3/2": {"r²SCAN": 1123.11, "HSE06": 1123.21, "PBEsol": 1122.89}, "O 1s": {"r²SCAN": 536.34, "HSE06": 536.29, "PBEsol": 536.42}}, "standard_deviation_of_those_atoms'_levels_in_r²SCAN_eV": {"Ga": 0.11, "O": 0.21}, "electronic_permittivity_in_the_slab's_middle_in_r²SCAN": 3.9, "change_of_the_vacuum_level_from_the_clean_face's_in_r²SCAN_eV": -1.24}, "lines": [{"line": "Si 2p3/2", "atom": "Si1", "which_is": "Si in SiMe3(NMe2), bonded to 3 C and N", "atoms_like_it_with_itself": 1, "bond_lengths_ang": {"C": [1.85, 1.86, 1.87], "N": [1.86]}, "height_over_the_clean_face's_outermost_heavy_atom_ang": 3.0, "binding_energy_eV": {"r²SCAN": 106.92, "HSE06": 106.96, "PBEsol": 106.88}, "shifts": [{"from": "free SiMe3(NMe2)'s Si bonded to N and 3 C", "eV": {"r²SCAN": 1.07, "HSE06": 1.08, "PBEsol": 1.02}, "initial-state_part_in_r²SCAN_eV": 2.04, "final-state_part_in_r²SCAN_eV": -0.97}], "in_r²SCAN": {"bader_charge_without_and_with_the_hole_e": [2.82, 1.98], "species'_gain_of_bader_electrons_with_the_hole": 0.13, "correction_for_the_hole's_images_already_included_eV": 2.7}}, {"line": "N 1s", "atom": "N2", "which_is": "N in SiMe3(NMe2), bonded to 2 C and Si, and to Ga of the surface", "atoms_like_it_with_itself": 1, "bond_lengths_ang": {"C": [1.49, 1.49], "Si": [1.86], "surface Ga": [2.06]}, "height_over_the_clean_face's_outermost_heavy_atom_ang": 1.9, "binding_energy_eV": {"r²SCAN": 405.59, "HSE06": 405.67, "PBEsol": 405.7}, "shifts": [{"from": "free SiMe3(NMe2)'s N bonded to 2 C and Si", "eV": {"r²SCAN": 1.86, "HSE06": 1.9, "PBEsol": 1.81}, "initial-state_part_in_r²SCAN_eV": 3.35, "final-state_part_in_r²SCAN_eV": -1.49}], "in_r²SCAN": {"bader_charge_without_and_with_the_hole_e": [-1.45, -1.29], "species'_gain_of_bader_electrons_with_the_hole": 0.22, "correction_for_the_hole's_images_already_included_eV": 2.56}}, {"line": "C 1s", "atom": "C3", "which_is": "C in SiMe3(NMe2), bonded to 3 H and N", "atoms_like_it_with_itself": 2, "bond_lengths_ang": {"H": [1.09, 1.09, 1.09], "N": [1.49]}, "height_over_the_clean_face's_outermost_heavy_atom_ang": 2.4, "binding_energy_eV": {"r²SCAN": 291.61, "HSE06": 291.65, "PBEsol": 291.54}, "shifts": [{"from": "free SiMe3(NMe2)'s C bonded to 3 H and N", "eV": {"r²SCAN": 0.44, "HSE06": 0.48, "PBEsol": 0.39}, "initial-state_part_in_r²SCAN_eV": 1.6, "final-state_part_in_r²SCAN_eV": -1.16}], "in_r²SCAN": {"bader_charge_without_and_with_the_hole_e": [0.22, -0.82], "species'_gain_of_bader_electrons_with_the_hole": 0.13, "range_of_the_like_atoms'_initial-state_shifts_from_this_one_eV": [0.0, 0.24], "correction_for_the_hole's_images_already_included_eV": 2.61}}, {"line": "C 1s", "atom": "C4", "which_is": "C in SiMe3(NMe2), bonded to 3 H and Si", "atoms_like_it_with_itself": 3, "bond_lengths_ang": {"H": [1.09, 1.09, 1.09], "Si": [1.86]}, "height_over_the_clean_face's_outermost_heavy_atom_ang": 2.3, "binding_energy_eV": {"r²SCAN": 290.1, "HSE06": 290.13, "PBEsol": 290.1}, "shifts": [{"from": "free SiMe3(NMe2)'s C bonded to 3 H and Si", "eV": {"r²SCAN": 0.43, "HSE06": 0.44, "PBEsol": 0.36}, "initial-state_part_in_r²SCAN_eV": 1.59, "final-state_part_in_r²SCAN_eV": -1.16}], "in_r²SCAN": {"bader_charge_without_and_with_the_hole_e": [-0.8, -1.44], "species'_gain_of_bader_electrons_with_the_hole": 0.1, "range_of_the_like_atoms'_initial-state_shifts_from_this_one_eV": [-0.27, 0.12], "correction_for_the_hole's_images_already_included_eV": 2.61}}, {"line": "Ga 2p3/2", "atom": "Ga5", "which_is": "surface Ga bonded to 3 O, and to N of the species", "atoms_like_it_with_itself": 1, "bond_lengths_ang": {"O": [1.77, 1.85, 1.87], "species N": [2.06]}, "height_over_the_clean_face's_outermost_heavy_atom_ang": 0.0, "binding_energy_eV": {"r²SCAN": 1122.94, "HSE06": 1123.03, "PBEsol": 1122.76}, "shifts": [{"from": "the substrate's own line", "eV": {"r²SCAN": -0.17, "HSE06": -0.19, "PBEsol": -0.13}, "initial-state_part_in_r²SCAN_eV": -0.02, "final-state_part_in_r²SCAN_eV": -0.15}], "in_r²SCAN": {"bader_charge_without_and_with_the_hole_e": [1.83, 2.19], "correction_for_the_hole's_images_already_included_eV": 2.33}}], "agreement_of_the_functionals": {"shifts_whose_sign_they_agree_on": 5, "shifts_whose_sign_they_disagree_on": 0, "their_mean_span": "0.07 eV, or 9% of the shifts' mean size"}, "clean_face's_top_atoms'_binding_energies_in_r²SCAN_eV": ["Ga bonded to 3 O, 0.4 Å deep: 1123.61", "Ga bonded to 4 O, 0.4 Å deep: 1123.31", "Ga bonded to 6 O, 1.5 Å deep: 1123.10", "Ga bonded to 4 O, 1.5 Å deep: 1122.93"], "structure": {"about": "In Å, with z along the outward normal. The atoms with lines are numbered, and the rest of the species and the slab's nearest atoms follow.", "cell_ang": [[11.595, 0.0, 0.0], [-2.913, 11.854, 0.0], [0.0, 0.0, 24.0]], "atoms": ["Si1 0.00 0.00 0.00", "N2 -0.65 -1.40 -1.04", "C3 0.05 -2.64 -0.61", "C4 -0.53 1.64 -0.71", "Ga5 -0.33 -0.89 -3.01", "C 1.85 -0.14 0.11", "H 2.28 -0.21 -0.89", "H 2.22 0.78 0.57", "H 2.18 -0.98 0.72", "H -0.28 2.42 0.01", "H -1.60 1.70 -0.87", "H 0.04 1.89 -1.61", "C -0.77 -0.19 1.69", "H -1.83 0.06 1.70", "H -0.27 0.51 2.36", "H -0.64 -1.19 2.12", "C -2.11 -1.58 -0.82", "H 1.11 -2.56 -0.80", "H -0.33 -3.49 -1.17", "H -0.12 -2.81 0.46", "H -2.67 -0.73 -1.20", "H -2.32 -1.76 0.24", "H -2.42 -2.48 -1.36", "O 1.26 -0.10 -3.01", "O -1.81 0.20 -3.16", "O -0.41 -2.05 -4.48", "O 0.97 -4.10 -3.02", "O -1.69 -4.40 -2.98", "Ga -3.24 -3.59 -3.41", "Ga -1.70 2.03 -3.45", "O -4.45 -0.13 -3.00", "O 1.15 3.91 -3.00", "O 3.97 0.23 -2.99", "O -1.78 3.77 -3.03", "Ga -0.34 -1.07 -6.09", "Ga 2.38 -0.20 -4.44", "Ga 2.57 -3.58 -3.42", "O -0.38 1.92 -4.79", "Ga 1.14 2.89 -4.51", "O -3.09 -2.18 -4.57", "O -4.86 -4.03 -2.99", "Ga -0.18 -3.96 -4.49", "Ga -3.29 -0.21 -4.46", "O 1.28 -0.23 -6.05", "O -1.89 -0.02 -6.12"]}, "run_times": ["the ground state of a slab in VASP, in PBEsol and then r²SCAN and then HSE06, with its answer to a field (142 atoms): 2,694 s on 16 vCPUs (AMD EPYC).", "a core hole of a slab in VASP, in PBEsol and then r²SCAN and then HSE06, 5 runs (142 atoms): 1,639 to 3,366 s each on 16 vCPUs (AMD EPYC, Intel Xeon)."]}